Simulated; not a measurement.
{"formula": "Ti5VPd4", "space_group": "P4/mmm", "property": "a calculation that gave no result", "of": {"calculation": "the spins' linear response", "settings": {"transition": "Curie", "functional": "r2SCAN"}}, "method": {"name": "the spins' linear response, for the crystal as relaxed in r²SCAN", "program": "dft"}, "notes": ["The remaining notes are on the crystal's structure and ground state.", "r²SCAN can give a metal moments that are too large, or that the real one lacks, and can choose the wrong order."], "caution": "The crystal's structure or ground state is in some doubt; see the notes after the results.", "structure": {"cell": {"a": 2.903, "c": 18.301}, "sites": [["Ti", "1a", 0, 0, 0], ["Ti", "2g", 0, 0, 0.2048], ["Ti", "2g", 0, 0, 0.4074], ["V", "1d", 0.5, 0.5, 0.5], ["Pd", "2h", 0.5, 0.5, 0.1013], ["Pd", "2h", 0.5, 0.5, 0.3086]], "relaxed_in": "r²SCAN", "starting_structure": "a calculated one from the Alexandria database"}, "ground_state": {"method": "r²SCAN", "program": "dft", "energy_above_hull_meV_per_atom": 39, "magnetic_order": "ferrimagnetic", "kind_of_order_is_decided_in_this_method": false}, "notes_on_the_results": {"notes": ["The calculation in r²SCAN gave no ordering temperature. The response couldn't be completed, as happens where a moment dies on the finer mesh or the state is unstable, so there are no values.", "The remaining notes are on the crystal's structure and ground state.", "The magnetic order is undecided, since the lowest states are too close to rank with confidence."]}, "run_times": {"this_calculation": ["r²SCAN single point (10 atoms, 98 k-points, spin-polarised, light settings): 13 s on 4 vCPUs (AMD EPYC).", "r²SCAN single point with exchange couplings, stopped by an error (10 atoms, 867 k-points, spin-polarised): 16 min on 16 vCPUs (AMD EPYC).", "Together these used 4.2 vCPU-hours."]}}